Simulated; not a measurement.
{"formula": "Sr3Mg2Cu2As4", "space_group": "P-3m1", "property": "elastic stiffness", "method": {"name": "r²SCAN, from the stresses under strains of about 1% with the atoms relaxed, at 0 K", "program": "dft", "known_error": "In our tests of r²SCAN on semiconductors and insulators without moments, the bulk modulus was typically 6% from the measured one (167 crystals), and the shear modulus 4%, mostly too high (57)."}, "notes": ["The constants are the independent ones, in Voigt's notation, with x along a and y in the plane of a and b.", "The first three moduli are a polycrystal's, as Hill's means of Reuss's and Voigt's bounds, and they give the sound speeds and the Debye temperature. The hydrostatic bulk modulus is a single crystal's, in the limit of zero pressure. The minimum conductivity is Cahill's estimate of what vibrations alone would carry in the same solid fully disordered, at high temperature, and isn't the crystal's.", "An elastically stable crystal can still have unstable vibrations."], "structure": {"cell": {"a": 4.317, "c": 15.979}, "sites": [["Sr", "1a", 0, 0, 0], ["Sr", "2c", 0, 0, 0.265], ["Mg", "2d", "1/3", "2/3", 0.4405], ["Cu", "2d", "1/3", "2/3", 0.867], ["As", "2d", "1/3", "2/3", 0.1325], ["As", "2d", "1/3", "2/3", 0.6113]], "relaxed_in": "r²SCAN", "starting_structure": "a calculated one from the Alexandria database"}, "values": {"bulk_modulus_GPa": 58.3, "shear_modulus_GPa": 42.8, "young_modulus_GPa": 103, "poisson_ratio": 0.2, "elastically_stable": true, "elastic_constants_GPa": {"C11": 128, "C12": 34.6, "C13": 27.5, "C33": 95.7, "C44": 40.9, "C14": 2.5}, "density_g_per_cm3": 4.75, "hydrostatic_bulk_modulus_GPa": 57.6, "bulk_modulus_bounds_GPa": [57.6, 58.9], "shear_modulus_bounds_GPa": [42.6, 43.1], "universal_anisotropy_index": 0.09, "bulk_over_shear_modulus": 1.36, "young_moduli_along_x_y_z_GPa": [114, 114, 86.4], "linear_compressibilities_along_x_y_z_per_TPa": [4.86, 4.86, 7.66], "longitudinal_sound_speed_km_per_s": 4.93, "transverse_sound_speed_km_per_s": 3.0, "mean_sound_speed_km_per_s": 3.32, "debye_temperature_K": 345, "minimum_lattice_thermal_conductivity_W_per_m_K": 0.74}, "ground_state": {"method": "r²SCAN", "program": "dft", "energy_above_hull_meV_per_atom": 7, "magnetic_order": "none"}, "notes_on_the_results": {"notes": ["The remaining notes are on the crystal's structure and ground state.", "At its size, the gap in r²SCAN is typically 20 to 40% too narrow, by our tests, and can be under half the real one."]}, "run_times": {"this_property": ["r²SCAN relaxation in a fixed cell for the elastic constants, 4 runs (11 atoms, 225 k-points): from 19 s (3 steps) to 25 s (4 steps) on 16 vCPUs (AMD EPYC), summing to 88 s."]}}